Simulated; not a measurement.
{"formula": "Cu2CoCl4", "space_group": "I-42m", "property": "Bader charges", "method": {"name": "r²SCAN+U (U = 2.3 eV on Co), with Bader's analysis of the density", "program": "our DFT code", "known_error": "In our tests on over 100 crystals, our DFT code's and VASP's mean charges of an element differed by 0.01 e in the median, and by about 0.3 e at most, in perchlorates, where our DFT code's match a calculation with all the electrons."}, "notes": ["A Bader charge is not an oxidation state: in a salt it's usually smaller, and in an alloy it also counts how the atoms share the space.", "Our own script averages the atoms' charges, and gives any maximum of the density on a bond between two like atoms of a non-metal or metalloid to those atoms.", "The remaining notes are on the crystal's structure and ground state.", "r²SCAN binds monovalent Cu in halides too weakly against divalent Cu and the metal, by 0.3 to 0.5 eV for each Cu atom in our tests against measurement. So it makes the real CuCl, CuBr and CuI unstable, and halides with less Cu too stable.", "In our tests on five chlorides and bromides, the gap in r²SCAN with a U was up to 1.5 eV too narrow.", "r²SCAN+U can choose the wrong magnetic order, or give one to a crystal that really has none."], "structure": {"cell": {"a": 5.371, "c": 10.448}, "sites": [["Cu", "4d", 0, 0.5, 0.25], ["Co", "2a", 0, 0, 0], ["Cl", "8i", 0.2484, 0.2484, 0.1239]], "relaxed_in": "r²SCAN+U (U = 2.3 eV on Co)", "starting_structure": "a calculated one, made by putting other elements into a structure from the Materials Project or the Crystallography Open Database and relaxing it with the learned potential PET-OMat"}, "values": {"mean_charges_e": {"Cu": 0.67, "Co": 1.19, "Cl": -0.63}, "mean_basin_volumes_Å3": {"Cu": 14.6, "Co": 12.9, "Cl": 27.2}}, "ground_state": {"method": "r²SCAN+U", "program": "our DFT code", "energy_above_hull_meV_per_atom": 33, "magnetic_order": "antiferromagnetic"}, "run_times": {"this_property": ["Our DFT code, r²SCAN+U single point with Bader charges (14 atoms, 128 k-points, spin-polarised): 62 s on 16 vCPUs (Intel Xeon)."]}}